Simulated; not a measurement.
{"formula": "KCuMoCl6", "space_group": "C2/c", "property": "orbital make-up of the electronic states", "method": {"name": "r²SCAN+U+rVV10 (U = 2.7 eV on Mo), with Löwdin's projections of the states", "program": "our DFT code", "known_error": "In our tests on eleven compounds of Cr to Ni, VASP's U, which acts on other orbitals than our DFT code's, gave the d states 1 to 9 points more of the valence edge, in one made the lowest empty state another band's, and moved the d states' centre up by up to 0.4 eV and the anion's p down by up to 0.6 in the five where those were compared, while another choice of orbitals often changes a share by 10 to 60% of itself."}, "notes": ["Our DFT code projects the states on free atoms' orbitals, made orthogonal by Löwdin's method, and our own script averages over energy, so counts and shares are approximate.", "A shell's centre is the mean energy of the middle 80% of its filled states, over all its element's atoms, and its marks are the means around their 10% and 90% points. Its count includes its share of the bonds, so a formally empty shell has one too.", "Energies are from the valence-band top, and states are counted down to −12 eV, or −17 for K 3p, Mo 4d and Cl 3p. A shell may have gaps between its marks, so its centre is a mean and needn't be a level. Weight in a distant band can pull a mark far out, and the centre too.", "The U lowers the filled states of the shell that it acts on and raises the empty ones, so these figures depend on its size.", "The shares of the highest filled and the lowest empty state are means over any states that are degenerate with them. Those within 0.3 eV can differ, since a flatter band nearby can outweigh that state.", "The rest of the states lies in shells that aren't named, such as most elements' outer s, or in no orbital, as between the atoms. Most metals' empty p shells aren't projected on, so their neighbours' counts and shares take in part of that weight.", "The remaining notes are on the crystal's structure and ground state.", "r²SCAN binds monovalent Cu in halides too weakly against divalent Cu and the metal, by 0.3 to 0.5 eV for each Cu atom in our tests against measurement. So it makes the real CuCl, CuBr and CuI unstable, and halides with less Cu too stable.", "r²SCAN+U+rVV10 can choose the wrong magnetic order, or give one to a crystal that really has none."], "caution": "The crystal's structure or ground state is in some doubt; see the notes after the results.", "structure": {"cell": {"a": 6.496, "b": 10.641, "c": 13.749, "beta": 92.54}, "sites": [["K", "4a", 0, 0, 0], ["Cu", "4e", 0, 0.319, 0.25], ["Mo", "4e", 0, 0.6554, 0.25], ["Cl", "8f", 0.1322, 0.4765, 0.3516], ["Cl", "8f", 0.1687, 0.1964, 0.8618], ["Cl", "8f", 0.1797, 0.1669, 0.3407]], "relaxed_in": "r²SCAN+U+rVV10 (U = 2.7 eV on Mo)", "starting_structure": "a calculated one from the Alexandria database"}, "values": {"filled_shells": {"K 3p": {"electrons_per_atom": 6.0, "centre_eV": -12.13, "lower_mark_eV": -12.2, "upper_mark_eV": -12.1}, "Cu 3d": {"electrons_per_atom": 9.4, "centre_eV": -2.24, "lower_mark_eV": -4.2, "upper_mark_eV": -0.7}, "Mo 4d": {"electrons_per_atom": 4.5, "centre_eV": -2.7, "lower_mark_eV": null, "upper_mark_eV": -0.3}, "Cl 3p": {"electrons_per_atom": 5.5, "centre_eV": -2.55, "lower_mark_eV": -4.3, "upper_mark_eV": -0.9}}, "shares_within_0.3_eV_of_the_valence_band_top_percent": {"Cl 3p": 53, "Mo 4d": 24, "Cu 3d": 21, "the rest": 2}, "shares_within_0.3_eV_of_the_conduction_band_bottom_percent": {"Cu 3d": 54, "Cl 3p": 41, "Mo 4d": 3, "the rest": 3}, "shares_of_the_highest_filled_state_percent": {"Cl 3p": 54, "Cu 3d": 31, "Mo 4d": 14, "the rest": 1}, "shares_of_the_lowest_empty_state_percent": {"Cu 3d": 55, "Cl 3p": 40, "Mo 4d": 2, "the rest": 3}}, "ground_state": {"method": "r²SCAN+U+rVV10", "program": "our DFT code", "energy_above_hull_meV_per_atom": 31, "magnetic_order": "antiferromagnetic"}, "notes_on_the_results": {"notes": ["Part of Mo 4d lies far down, among the s bands, which pull its lower mark down to −6.6 eV, so that isn't given as a value.", "The highest energy at which K 3p holds most of the states is −12.03 eV, and the next band begins 6.95 eV above that.", "The remaining notes are on the crystal's structure and ground state.", "The crystal's relaxation began in space group P-31c with 18 atoms in the primitive cell, and didn't keep that symmetry.", "The gap in r²SCAN+U+rVV10 may be too narrow, but a U on Mo or W can also open a gap in a crystal that is really a metal."]}, "run_times": {"this_property": ["Our DFT code, r²SCAN+U+rVV10 single point with density of states (36 atoms, 45 k-points, 216-point k-mesh for the density of states, spin-polarised): 3.2 min on 16 vCPUs (Intel Xeon)."]}}